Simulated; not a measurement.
{"formula": "ScMn6As4", "space_group": "P-6m2", "property": "relaxed structure and formation energy", "method": {"name": "r²SCAN", "program": "dft", "known_error": "On magnetic metals in our tests, it missed measured formation enthalpies by 0.08 eV per atom and volumes by 2% on average. Its competing phases and elements may have used any of our builds. Put on one zero, their energies agreed within 0.13 meV per atom in nine of ten, but about one magnetic run in fifty ended in another state."}, "notes": ["A learned potential took the relaxation's first steps, and DFT finished it. No distortion of lower symmetry was looked for, except any that an order of spins or orbitals brings, so the crystal may be unstable against one.", "The hull is built from a list of measured and predicted phases of these elements, in the same method. Most of those were relaxed by a learned potential and then loosely by DFT, which in a few left the potential's cell as it was.", "In our tests the cohesive energies of 22 transition metals missed by 0.4 eV per atom on average, and a compound carries its elements' errors in proportion.", "The states at the Fermi level are averaged over about 0.1 eV.", "A label such as Mn1 counts that element's sites, in the structure's order.", "Our list of phases has no other structure of this formula, so none was compared.", "r²SCAN can give a metal moments that are too large, or that the real one lacks, and can choose the wrong order.", "r²SCAN's large moments on Mn made several metals' volumes over 5% too large in our tests."], "caution": "Some of these results are doubtful; see the notes after them.", "structure": {"cell": {"a": 7.456, "c": 3.704}, "sites": [["Sc", "1a", 0, 0, 0], ["Mn", "3j", 0.5372, 0.4628, 0], ["Mn", "3k", 0.2021, 0.7979, 0.5], ["As", "1c", "1/3", "2/3", 0], ["As", "3k", 0.8273, 0.1727, 0.5]], "relaxed_in": "r²SCAN", "before_relaxation": {"source": "a guess, made by putting other elements into a known structure and scaling its cell", "space_group": "P-6m2", "cell": {"a": 6.947, "c": 3.709}, "sites": [["Sc", "1a", 0, 0, 0], ["Mn", "3j", 0.5376, 0.4624, 0], ["Mn", "3k", 0.2016, 0.7984, 0.5], ["As", "1c", "1/3", "2/3", 0], ["As", "3k", 0.816, 0.184, 0.5]]}}, "values": {"formation_energy_eV_per_atom": -0.529, "energy_above_hull_meV_per_atom": 59, "cohesive_energy_eV_per_atom": 3.7, "band_gap_eV": 0.0, "states_at_fermi_level_per_eV_per_atom": 0.47, "unenhanced_sommerfeld_coefficient_mJ_per_K2_per_mol_of_atoms": 1.1, "density_g_per_cm3": 6.28, "volume_Å3_per_atom": 16.21, "magnetic_order": "ferrimagnetic", "kind_of_order_is_decided_in_this_method": true, "net_moment_μB_per_formula_unit": 0.81, "dimensions_of_bonding": 3, "is_polar": false, "nearest_neighbours_Å": {"Mn–As": 2.44, "Sc–As": 2.9}, "neighbours": {"Sc": "6 As at 2.90 Å and 6 Mn at 3.20 Å [ScAs₆ trigonal prism]", "Mn1": "5 As (1 at 2.63 and 4 at 2.66 Å) and 6 Mn (2 at 2.90 and 4 at 2.96 Å)", "Mn2": "4 As (2 at 2.44 and 2 at 2.51 Å), 6 Mn (2 at 2.93 and 4 at 2.96 Å) and 2 Sc at 3.20 Å [MnAs₄ tetrahedron, angles 95 to 114°]", "As1": "9 Mn (6 at 2.51 and 3 at 2.63 Å)", "As2": "6 Mn (2 at 2.44 and 4 at 2.66 Å) and 2 Sc at 2.90 Å"}, "shortest_distances_of_other_pairs_Å": {"Sc–Sc": 3.7}, "lowest_mixture_of_other_formulas": [{"formula": "Mn2As", "space_group": "P4/nmm", "share_of_atoms": 0.818, "formation_energy_eV_per_atom": -0.364, "structure_is_from": "the Materials Project"}, {"formula": "ScAs", "space_group": "Fm-3m", "share_of_atoms": 0.182, "formation_energy_eV_per_atom": -1.593, "structure_is_from": "the Materials Project"}], "energy_above_that_mixture_meV_per_atom": 59}, "notes_on_the_results": {"notes": ["Through its 6 As, Sc shares faces with 2 Sc, edges with 12 Mn, and corners with 12 Mn. Through its 5 As, Mn1 shares edges with 2 Sc and 8 Mn, and corners with 4 Sc and 12 Mn (Mn–As–Mn 120 to 133°). Through its 4 As, Mn2 shares edges with 2 Sc and 6 Mn, and corners with 14 Mn (Mn–As–Mn 95 to 141°).", "The formation energy is relative to hcp Sc (ferromagnetic in r²SCAN, unlike the real metal; the moments lower that metal by about 40 meV per Sc atom), antiferromagnetic δ-Mn (lower in r²SCAN than its usual form) and black As (not its usual form).", "A non-collinear magnetic order, of which none was calculated, is likely to be lower.", "In its magnetic order, a distortion strains the crystal by up to 0.2% and shifts atoms by up to 0.09 Å, which is averaged out in the structure that is given."]}, "run_times": {"relaxation_and_ground_state": ["The learned potential PET-OMat, first guess at the structure, which DFT may not use (11 atoms): 9 s on 4 vCPUs (AMD EPYC).", "r²SCAN single point, 15 runs (11 atoms, spin-polarised): from 16 s to 42 s (both of those: 250 k-points, light settings) on 4 vCPUs (AMD EPYC), summing to 6.8 min.", "r²SCAN single point, 11 runs (spin-polarised): from 12 s (22 atoms, 5×5×5 k-mesh, light settings) to 39 s (22 atoms, 180 k-points, light settings) on 16 vCPUs (AMD EPYC), summing to 4.0 min.", "r²SCAN relaxation, 4 runs (11 atoms, spin-polarised): from 20 s (250 k-points, 6 steps) to 47 s (250 k-points, 8 steps) on 16 vCPUs (AMD EPYC), summing to 2.4 min.", "r²SCAN single point with band energies (11 atoms, 540 k-points, bands at 226 k-points, spin-polarised): 66 s on 16 vCPUs (AMD EPYC).", "Together these used 2.5 vCPU-hours."]}}